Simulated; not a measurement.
{"formula": "CrAsP", "space_group": "C2/m", "property": "magnetic moments under pressure", "method": {"name": "r²SCAN, from cells of slightly less and more volume with the shape and atoms relaxed, at 0 K", "program": "dft", "known_error": "In our tests of r²SCAN on three strongly magnetic metals, the net moment's fall with pressure was within 12% of the measured one in two of them, but three times too small in YFe₂, and in 29 crystals whose d ln m/d ln V was 1 or more, another meta-GGA found no magnetic order in half, and typically differed by a factor of two in the rest."}, "notes": ["r²SCAN can give V, Cr or Mn moments that are too large, or that the real metal lacks, and may then make it far too soft. In one test, on ten metals in which a third or more of the atoms were of those elements and had at least 1 μB, three bulk moduli were 24 to 43% below the measured ones, and the rest within 18%.", "The remaining notes are on the crystal's structure and ground state.", "r²SCAN puts the magnetic metals Cr, Fe and Co too low in energy beside many of their compounds, so one that has been made can seem unstable, most of all where that element is among its competing phases.", "r²SCAN can give a metal moments that are too large, or that the real one lacks, and can choose the wrong order."], "structure": {"cell": {"a": 8.584, "b": 3.302, "c": 7.206, "beta": 121.24}, "sites": [["Cr", "4i", 0.1653, 0, 0.2141], ["As", "4i", 0.4056, 0, 0.1041], ["P", "4i", 0.1424, 0, 0.5316]], "relaxed_in": "r²SCAN", "starting_structure": "a calculated one from the Open Quantum Materials Database"}, "values": {"log_moment_slope_with_log_volume": 4.09, "hydrostatic_bulk_modulus_GPa": 79.5}, "ground_state": {"method": "r²SCAN", "program": "dft", "energy_above_hull_meV_per_atom": 180, "magnetic_order": "antiferromagnetic"}, "notes_on_the_results": {"notes": ["With 2% less and more volume (steps of 0.02 in ln V), and the shape and atoms relaxed, in the same magnetic order, the pressure changes by +1.91 and −1.28 GPa, which is a bulk modulus of 79.5 GPa. Each 1% of volume changes a by 0.28%, b by 0.50% and c by 0.29%, and the angles too.", "The integral of the spin density's size, which is 0.76 μB per atom, changes by −7.35% when squeezed and by +9.01% when stretched, so d ln m/d ln V is 4.09."]}, "run_times": {"this_property": ["r²SCAN relaxation in a fixed cell, 9 runs (12 atoms, 576 k-points, spin-polarised): from 26 s (2 steps) to 80 s (5 steps) on 16 vCPUs (Intel Xeon), summing to 8.3 min."]}}